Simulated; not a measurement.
{"formula": "NiTa8C4S8", "space_group": "R-3m", "property": "magnetocrystalline anisotropy and orbital moments", "method": {"name": "r²SCAN with spin–orbit coupling, in the projected form, by second variation, summed by tetrahedra", "program": "dft", "known_error": "On 20 ferromagnetic metals in our tests, given their measured structures and orders, it had the measured easy direction for 16 and the anisotropy constant within a factor of two for 10, but another order can reverse its sign. r²SCAN has no unique form for spins that can tilt. On 60 random magnets with small cells, in the DFT code but with smearing, older PAW data and coarser k-meshes, the spin–orbit part in its multicollinear form, which we trust less, differed from the projected form's by a median of 21%, and had the other sign for 6. In the projected form, second variation came within 10% of self-consistent runs for 56 of the 58 of those that had both."}, "notes": ["With so heavy an element, second variation can be a third off a self-consistent result.", "The anisotropy is for 0 K, and includes the dipolar energy. We haven't tested the orbital moments against measurements.", "An element's sites are numbered as they come in the structure.", "The remaining notes are on the crystal's structure and ground state.", "r²SCAN can give a metal moments that are too large, or that the real one lacks, and can choose the wrong order."], "values": {"anisotropy_constant_MJ_per_m3": 0.1, "anisotropy_energy_meV_per_magnetic_atom": 0.21, "easy_axis": "c", "direction_is_clear_of_the_k_point_error": true, "spin_magnetisation_T": 0.06, "orbital_moments_μB": {"spins along c": {"Ni": 0.067}, "spins along a": {"Ni": 0.066}}}, "structure": {"cell": {"a": 6.609, "c": 25.504}, "sites": [["Ni", "3a", 0, 0, 0], ["Ta", "6c", 0, 0, 0.1221], ["Ta", "18h", 0.1632, 0.8368, 0.2119], ["C", "3b", 0, 0, 0.5], ["C", "9d", 0.5, 0, 0.5], ["S", "6c", 0, 0, 0.2757], ["S", "18h", 0.1664, 0.8336, 0.6087]], "relaxed_in": "r²SCAN", "starting_structure": "a calculated one from the Materials Project"}, "ground_state": {"method": "r²SCAN", "program": "dft", "energy_above_hull_meV_per_atom": 18, "magnetic_order": "ferromagnetic"}, "notes_on_the_results": {"notes": ["Spin–orbit coupling is added to the collinear state by second variation. In r²SCAN the spin moments within atomic spheres are Ni 1.23, S2 0.04 μB.", "The easy axis is c. Spins at right angles to it, along a, cost 0.205 meV per magnetic atom more, so K = 0.102 MJ/m³, to within about 0.004 from the k-points and how they are summed.", "In meV per magnetic atom, the energy along a less that along c is made of +0.197 from spin–orbit coupling in second variation with smearing, +0.009 from removing the smearing and −0.001 from the dipolar fields between the atoms (without a sample's shape). Half the change in each element's spin–orbit energy is Ni +0.016, Ta +0.147, C +0.001, S +0.008. That splits what two elements cause together equally between them, and would add up to the first part if second order were exact.", "Orbital moments are means over a site's atoms, projected on orthogonalised (Löwdin) atomic orbitals, in second variation, and positive where parallel to the atom's spin.", "The anisotropy field 2|K|/M would be 4.3 T and the hardness 6.00, but no field, magnetic hardness or energy product is given as a value where μ₀M is under 0.2 T.", "The dipolar part is summed over the spin density of the run without spin–orbit coupling. It leaves out each atom's field on itself, taking an atom to be all the points that lie nearest to it.", "In its projected form, r²SCAN sees the spin density only along the direction that is being tested, so a tilt of the spins away from that direction has no exchange field.", "The finest k-mesh has 1,568 points. The directions' energies are summed on it by tetrahedra, which have no smearing but converge more slowly with the k-mesh. The density, the spin and orbital moments and the elements' shares have a Gaussian smearing of 0.1 eV. The PAW data and the cutoff, of 528 eV, are the defaults of the DFT code."]}, "run_times": {"this_property": ["r²SCAN single point (21 atoms, 196 k-points, spin-polarised): 28 s on 8 vCPUs (Intel Xeon).", "NumPy and SciPy, dipolar sum over the spin density: 10 s on 8 vCPUs (Intel Xeon).", "r²SCAN single point with force-theorem magnetic anisotropy, continued from the converged state (21 atoms, 196 k-points, 1,568-point k-mesh for the non-self-consistent bands, spin-polarised): 3.9 min on 8 vCPUs (Intel Xeon).", "Together these used 36 vCPU-minutes."]}}